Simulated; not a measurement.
{"formula": "MgPd2In", "space_group": "Fm-3m", "property": "optical response and colour of a metal", "method": {"name": "r²SCAN", "program": "dft", "known_error": "In our tests on 21 metals, its reflectance near 633 nm missed the measured one by 4 percentage points in the median, but by 19 to 28 in copper, TiN and AuAl₂, and in an earlier test by 38 in VN."}, "notes": ["The spectrum is that of independent particles, without local fields or spin–orbit coupling. The free electrons' damping isn't calculated, but taken as 0.1 eV. The transitions between bands are smeared by 0.1 eV, and their lifetimes, which would smooth peaks and dips, are left out.", "A reflectance is a flat surface's at normal incidence, and the colour is that of its mirror reflection in daylight. They and ε are means over polarisations. The film is free-standing and has that mean ε, and the sunlight is AM1.5G. The sphere is far smaller than the wavelength, and a value for a range is a mean over photon energy. The dip is the lowest clear local minimum from 390 to 750 nm, and its place is only rough.", "The lowest plasmon is taken as the first energy at which ε₁ rises through zero with an ε₂ under 2, or under 5 if that zero is sharp. The strongest peak of energy loss can lie far higher. Over 8 eV ε₁ often grazes zero, so the plasmon can be many eV wide, and another zero could have counted. Its energy hasn't been tested against measurement."], "values": {"unscreened_plasma_energy_of_free_electrons_eV": 8.02, "lowest_plasmon_eV": 12.3, "interband_onset_eV": null, "reflectance_percent": {"450 nm": 33, "550 nm": 59, "633 nm": 78, "650 nm": 81}, "permittivity_at_633_nm": {"ε1": -8.2, "ε2": 3.6}, "dip_in_reflectance": {"wavelength_nm": 410, "reflectance_percent": 29}, "interband_ε2": {"0.5 eV": 8.8, "0.75 eV": 2.9, "1 eV": 1.5, "1.25 eV": 1.0, "1.5 eV": 0.92, "2 eV": 2.9, "3 eV": 5.2, "5 eV": 5.5}, "plasmonic_quality_−ε1/ε2_at_633_nm": 2.3, "colour_CIELAB": {"L*": 82, "a*": 6, "b*": 29, "C*": 29}, "sunlight_absorbed_by_an_opaque_piece_percent": 24, "daylight_through_a_10_nm_film_percent": 61, "absorption_of_a_small_sphere_in_water_um2_per_um3": {"400 to 700 nm": 40, "700 to 1350 nm": 1.4}, "mean_interband_ε2_from_800_to_2500_nm": 2.3}, "structure": {"cell": {"a": 6.425}, "sites": [["Mg", "4a", 0, 0, 0], ["Pd", "8c", 0.25, 0.25, 0.25], ["In", "4b", 0.5, 0.5, 0.5]], "relaxed_in": "r²SCAN", "starting_structure": "a calculated one from the Open Quantum Materials Database"}, "ground_state": {"method": "r²SCAN", "program": "dft", "energy_above_hull_meV_per_atom": 0, "magnetic_order": "none"}, "notes_on_the_results": {"notes": ["The mean ε₁ first rises through zero at 2.82 eV, but with an ε₂ of 5.1 that is too damped to count as a plasmon. The lowest zero that is sharp, or has little loss, is the plasmon at 12.30 eV.", "Up to 8 eV, the mean ε₂ of the transitions between bands has a local peak of 8.7 at 3.7 eV. It is already over 1 at 0.3 eV, the lowest energy that is looked at, so no onset is given. But it falls under 1 higher up. Counting only energies below 5 eV, it stays there longest from 1.30 eV, and that stretch ends at 1.58 eV. A clear window, in which it stays under 1 just above the plasmon, is looked for only where the plasmon lies under 5 eV.", "Between 0.5 and 5 eV, a small sphere of it in water absorbs with its most prominent peak at 2.35 eV, where its cross-section for each volume is 59 μm² per μm³ and ε is −3.4 + 4.2i. By 5 eV that cross-section has risen further, to 85. The sphere's plasmon needs ε₁ near −3.5 and a small ε₂."]}, "run_times": {"this_property": ["r²SCAN single point with independent-particle optics (4 atoms, 1,024 k-points, 31 empty bands): 43 s on 4 vCPUs (AMD EPYC)."]}}